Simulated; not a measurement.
{"formula": "LaCuO2", "space_group": "R-3m", "property": "the electronic and static permittivities, Born charges and optical vibrations at Γ", "method": {"name": "the dielectric response, starting from the crystal as relaxed in B3LYP", "program": "our DFT code", "run_in": "B3LYP", "as_run": ["Our DFT code calculated the response to a field and the vibrations at Γ by perturbation theory in B3LYP, for the relaxed crystal."], "by_quantity": ["birefringence: B3LYP, of the electrons alone, at long wavelengths; in size", "refractive index: B3LYP, of the electrons alone, at long wavelengths"], "in_general": "Perturbation theory gives the electronic permittivity and, except in most magnets, the Born charges. Where it can't take the ground state's functional, another stands in. Harmonic vibrations give the ions' part. Against measurements, r²SCAN's electronic permittivity was typically 5% off (HSE06's 2%), at worst 31% high or 66% low, and the top frequency 3%. Across 120 crystals, r²SCAN's static permittivity was typically 4% off below 20, and 21% above. Our DFT code gives the electrons' response and force constants. A repeat uses VASP. Our own scripts take slopes where runs give only forces or Berry phases, impose symmetry and sum rules, find the modes, and apply Gonze and Lee's formulas."}, "notes": ["Our DFT code calculated the response to a field and the vibrations at Γ by perturbation theory in B3LYP, for the relaxed crystal."], "structure": {"cell": {"a": 3.877, "c": 17.194}, "sites": [["La", "3a", 0, 0, 0], ["Cu", "3b", 0, 0, 0.5], ["O", "6c", 0, 0, 0.3941]], "relaxed_in": "B3LYP", "starting_structure": "a measured one from the Crystallography Open Database"}, "values": {"electronic_permittivity": 3.88, "static_permittivity": 11.9, "refractive_index": 1.969, "birefringence": 0.09, "lowest_optical_vibration_at_Γ_in_cm⁻¹": 113, "highest_vibration_at_Γ_without_the_longitudinal_shift_in_cm⁻¹": 628, "highest_vibration_at_Γ_with_the_longitudinal_shift_in_cm⁻¹": 681}, "notes_on_the_results": {"notes": ["Electronic permittivity ε∞, with the ions held: 3.99 in the plane of a and b and 3.64 along c, with a mean of 3.88. Well below the gap and above the vibrations, the mean gives a refractive index of 1.969, and the birefringence is 0.090, with the lower index for a field along c.", "Born charges in e, as means over directions: La +4.04 (principal values +3.15, +4.48 and +4.48), Cu +0.34 (principal values −0.20, −0.20 and +1.41), O −2.19.", "Static permittivity, with the ions free and the cell held: 14.3 in the plane of a and b and 7.10 along c, with a mean of 11.9. Of the 8.04 that the ions add to the mean, 3.74 comes from the vibration at 271 cm⁻¹ (kinetic energy 86% O), 3.15 from that at 113 cm⁻¹ (65% Cu and 34% La) and 0.76 from that at 200 cm⁻¹ (44% Cu, 41% La and 16% O). The polar vibrations' mean frequency, weighted by what each adds and taken over inverse squares, is 159 cm⁻¹.", "Optical vibrations at Γ, without the longitudinal shift, in cm⁻¹: 113* (×2), 200*, 271* (×2), 296 (×2), 588*, 628. Those marked * are infrared-active. The lowest one's kinetic energy is 65% Cu and 34% La, and the highest one's 100% O. With the field that a long polar wave brings, the highest frequency in any direction is 681 cm⁻¹, and that vibration's kinetic energy is 78% O and 20% Cu."]}, "run_times": {"this_calculation": ["Our DFT code, B3LYP DFPT Γ-point phonons with their ground state (4 atoms, 196 k-points): 95 s on 16 vCPUs (AMD EPYC).", "Our DFT code, B3LYP single point (4 atoms, 64 k-points): 4 s on 16 vCPUs (Intel Xeon).", "Our DFT code, B3LYP DFPT permittivity and Born charges with their ground state (4 atoms, 64 k-points): 2.0 min on 16 vCPUs (Intel Xeon).", "Together these used 59 vCPU-minutes."]}}